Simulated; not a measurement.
{"formula": "C5H4O3", "space_group": "P2_1/c", "property": "effective masses", "method": {"name": "r²SCAN+rVV10 without spin–orbit coupling or phonons, as the bare bands' conductivity masses, averaged over each edge's carriers at 300 K", "program": "The DFT code and BoltzTraP2 26.3.1"}, "notes": ["A carrier's mass is the harmonic mean over directions.", "The distance to the next band is the least at one k-point, among the states within 0.1 eV of the edge.", "Values are capped at 50 mₑ. A heavier mass is only rough, and the interpolation's noise can make it far too light.", "Coordinates of k are in the reciprocal axes of the conventional cell.", "The remaining notes are on the crystal's structure and ground state.", "In a crystal of molecules, the gap in r²SCAN+rVV10 was typically 35 to 45% narrower than by G₀W₀ in our tests."], "values": {"electron_mass_mₑ": 6.4, "electron_masses_by_direction_mₑ": {"along b": 4.9, "at 17° from c": 5.4, "at 17° from the normal to the bc plane": 13}, "electron_density_of_states_mass_mₑ": 7.4, "effective_density_of_conduction_states_at_300_K_per_cm3": 5.1e+20, "conduction_bottom_at": "near k = (0, 0.21, 0)", "distance_to_the_next_conduction_band_eV": 0.0, "hole_mass_mₑ": 9.1, "hole_masses_by_direction_mₑ": {"normal to the bc plane": 5.7, "along b": 7.3, "along c": "over 50"}, "hole_density_of_states_mass_mₑ": 9.5, "effective_density_of_valence_states_at_300_K_per_cm3": 7.4e+20, "valence_top_at": "zone-boundary point k = (0.5, 0, 0)", "distance_to_the_next_valence_band_eV": 0.0}, "structure": {"cell": {"a": 5.001, "b": 5.793, "c": 15.622, "beta": 87.68}, "sites": [["C", "4e", 0.0198, 0.2205, 0.3811], ["C", "4e", 0.0518, 0.5521, 0.622], ["C", "4e", 0.1512, 0.5997, 0.175], ["C", "4e", 0.2267, 0.1223, 0.4327], ["C", "4e", 0.3117, 0.7383, 0.7082], ["H", "4e", 0.0222, 0.6011, 0.4082], ["H", "4e", 0.1481, 0.0828, 0.6888], ["H", "4e", 0.4665, 0.7428, 0.7541], ["H", "4e", 0.4964, 0.697, 0.99], ["O", "4e", 0.2537, 0.5251, 0.6755], ["O", "4e", 0.2687, 0.5881, 0.9349], ["O", "4e", 0.3606, 0.2253, 0.9761]], "relaxed_in": "r²SCAN+rVV10", "starting_structure": "a measured one from the Crystallography Open Database"}, "ground_state": {"method": "r²SCAN+rVV10", "program": "dft", "energy_above_hull_meV_per_atom": 250, "magnetic_order": "none"}, "notes_on_the_results": {"notes": ["Holes, whose edge lies at the zone-boundary point k = (0.5, 0, 0): 5.73 mₑ normal to the bc plane, 7.29 along b and 60 along c, with a harmonic mean of 9.14. Their density-of-states mass, with all bands and valleys, is 9.51 mₑ. At the edge's own wavevector, the next band lies 0.01 eV lower. Among the states within 0.1 eV of the edge, that vertical distance falls to zero.", "The remaining notes are on the crystal's structure and ground state.", "Its volume ends 9% smaller than in the measured structure from which it began. The calculation leaves out thermal and zero-point expansion."], "on_the_method": {"known_error": "We have no test on crystals of molecules or on bands as narrow as its electrons' and holes', whose masses depend strongly on the functional, and whose real carriers often hop as small polarons."}}, "run_times": {"this_property": ["r²SCAN+rVV10 single point with band energies, 6 runs (48 atoms, 24 k-points): from 6 s (bands at 21 k-points) to 32 s (bands at 267 k-points) on 16 vCPUs, summing to 2.2 min.", "BoltzTraP2, band interpolation and Boltzmann transport (48 atoms, 8 bands, 548 irreducible k-points): 19 s on 4 vCPUs (AMD EPYC).", "Together these used 37 vCPU-minutes."]}}